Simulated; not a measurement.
{"formula": "MgGeO3", "space_group": "Cmcm", "property": "dielectric response", "method": {"name": "r²SCAN perturbation theory, at 0 K", "program": "dft", "known_error": "In our tests against measurements, in r²SCAN, electronic permittivities of main-group and closed-shell compounds were typically 4% too high (65 crystals), and static ones from 20 to 40 were 16% off (20, mostly measured at room temperature)."}, "notes": ["The indices and the reflectance, at normal incidence, hold well below the gap and above the vibrations, and the polarisability is by Clausius and Mossotti's relation. A single permittivity is a mean over directions, and the single index and the reflectance follow from the mean electronic permittivity. The principal indices are listed lowest first, and the birefringence is their spread.", "Tensors have x along a and y in the plane of a and b, and a Born tensor is that of the atom at its site's listed position, with a row for each direction of the field. An element's sites are numbered in the structure's order.", "The listed frequencies are harmonic, at Γ and transverse, with each degenerate set given once. Stability away from Γ wasn't calculated.", "The remaining notes are on the crystal's structure and ground state.", "The gap in r²SCAN is typically 20 to 30% too narrow, by our tests."], "caution": "The crystal's structure or ground state is in some doubt; see the notes after the results.", "structure": {"cell": {"a": 2.809, "b": 9.342, "c": 6.931}, "sites": [["Mg", "4c", 0, 0.26, 0.25], ["Ge", "4a", 0, 0, 0], ["O", "4c", 0, 0.9169, 0.25], ["O", "8f", 0, 0.3691, 0.5599]], "relaxed_in": "r²SCAN", "starting_structure": "a calculated one from the Materials Project"}, "values": {"static_permittivity": 20.5, "electronic_permittivity": 3.65, "ionic_permittivity": 16.9, "refractive_index": 1.91, "principal_refractive_indices": [1.863, 1.906, 1.959], "birefringence": 0.096, "reflectance_below_the_gap": 0.098, "electronic_polarisability_Å3_per_formula_unit": 5.09, "static_permittivity_tensor": [[14.1, 0, 0], [0, 11.4, 0], [0, 0, 36.1]], "electronic_permittivity_tensor": [[3.84, 0, 0], [0, 3.47, 0], [0, 0, 3.63]], "born_charges_e": [{"site": "Mg", "mean": 2.31, "tensor": [[2.1, 0, 0], [0, 2.59, 0], [0, 0, 2.25]]}, {"site": "Ge", "mean": 3.85, "tensor": [[4.46, 0, 0], [0, 3.07, -0.14], [0, -0.54, 4.02]]}, {"site": "O1", "mean": -2.01, "tensor": [[-1.61, 0, 0], [0, -1.7, 0], [0, 0, -2.71]]}, {"site": "O2", "mean": -2.08, "tensor": [[-2.47, 0, 0], [0, -1.98, 0.2], [0, 0.23, -1.78]]}], "infrared_active_frequencies_cm-1": [134, 201, 212, 305, 315, 342, 380, 481, 487, 515, 556, 629, 681], "permittivity_that_each_adds": [8.4, 0.01, 0.06, 0.01, 2.03, 2.18, 3.37, 0.19, 0.04, 0.12, 0.25, 0.06, 0.14], "other_optical_frequencies_cm-1": [128, 181, 246, 275, 317, 383, 402, 406, 409, 453, 574, 609, 668, 753], "highest_polar_longitudinal_frequency_cm-1": 783}, "measured": ["Measured on MgGeO3 (R-3): highest zone-centre phonon 719 cm⁻¹ (powder, 293 K, Raman spectroscopy).", "Measured on MgGeO3 (R-3): highest zone-centre phonon 722 cm⁻¹ (powder, Raman and infrared spectroscopy).", "Measured on MgGeO3 (phase not stated): refractive index 1.755 (at 589 nm, middle principal value).", "Measured on MgGeO3 (phase not stated): refractive index 1.741 (at 589 nm, least principal value).", "Measured on MgGeO3 (Pbca): static permittivity 6.8 (polycrystal, microwave dielectric measurement)."], "ground_state": {"method": "r²SCAN", "program": "dft", "energy_above_hull_meV_per_atom": 140, "magnetic_order": "none"}, "notes_on_the_results": {"notes": ["Of the 16.9 that the ions add to the mean permittivity, 8.40 comes from the vibration at 134 cm⁻¹ (kinetic energy 80% Mg and 15% O), 3.37 from that at 380 cm⁻¹ (66% O, 20% Ge and 14% Mg) and 2.18 from that at 342 cm⁻¹ (60% Mg and 40% O). The polar vibrations' mean frequency, weighted by what each adds and taken over inverse squares, is 178 cm⁻¹.", "The lowest optical vibration's kinetic energy is 80% Ge and 20% O, and the highest one's 96% O.", "The structure's symmetry forbids piezoelectricity.", "The remaining notes are on the crystal's structure and ground state.", "The crystal lies 140 meV per atom above another structure of this formula, a measured one (COD 9000963) in space group C2/c."]}, "run_times": {"this_property": ["r²SCAN DFPT Γ-point phonons, permittivity and Born charges with their ground state (10 atoms, 120 k-points, further k-points of its own for the field's response): 12 s on 16 vCPUs (AMD EPYC)."]}}